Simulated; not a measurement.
{"formula": "Sc2SnSe", "space_group": "Pmmn", "property": "relaxed structure and formation energy", "method": {"name": "r²SCAN", "program": "dft", "known_error": "On compounds other than oxides and halides in our tests, it missed measured formation enthalpies by 0.06 eV per atom and volumes by 1.6% on average. Its competing phases and elements may have used any of our builds. Put on one zero, their energies agreed within 0.13 meV per atom in nine of ten, but about one magnetic run in fifty ended in another state."}, "notes": ["A learned potential took the relaxation's first steps, and DFT finished it. No distortion of lower symmetry was looked for, except any that an order of spins or orbitals brings, so the crystal may be unstable against one.", "The values with spin–orbit coupling rest on a further run, with no atom moved. All the others leave it out.", "The hull is built from a list of measured and predicted phases of these elements, in the same method. Most of those were relaxed by a learned potential and then loosely by DFT, which in a few left the potential's cell as it was.", "In our tests the cohesive energies of 22 transition metals missed by 0.4 eV per atom on average, and a compound carries its elements' errors in proportion.", "The states at the Fermi level are averaged over about 0.1 eV.", "A label such as Sc1 counts that element's sites, in the structure's order.", "Our list of phases has no other structure of this formula, so none was compared."], "structure": {"origin_choice": 2, "cell": {"a": 3.847, "b": 5.745, "c": 8.303}, "sites": [["Sc", "2a", 0.25, 0.25, 0.1179], ["Sc", "2a", 0.25, 0.25, 0.641], ["Sn", "2b", 0.25, 0.75, 0.624], ["Se", "2b", 0.25, 0.75, 0.117]], "relaxed_in": "r²SCAN", "before_relaxation": {"source": "a calculated one from the Alexandria database", "space_group": "Pmmn", "origin_choice": 2, "cell": {"a": 3.741, "b": 5.758, "c": 8.5}, "sites": [["Sc", "2a", 0.25, 0.25, 0.1139], ["Sc", "2a", 0.25, 0.25, 0.6487], ["Sn", "2b", 0.25, 0.75, 0.6214], ["Se", "2b", 0.25, 0.75, 0.1164]]}}, "values": {"formation_energy_eV_per_atom": -1.222, "energy_above_hull_meV_per_atom": 68, "cohesive_energy_eV_per_atom": 4.68, "band_gap_eV": 0.0, "states_at_fermi_level_per_eV_per_atom": 0.26, "unenhanced_sommerfeld_coefficient_mJ_per_K2_per_mol_of_atoms": 0.62, "density_g_per_cm3": 5.2, "volume_Å3_per_atom": 22.94, "magnetic_order": "none", "formation_energy_with_spin_orbit_eV_per_atom": -1.224, "band_gap_with_spin_orbit_eV": 0.0, "states_at_fermi_level_with_spin_orbit_per_eV_per_atom": 0.26, "dimensions_of_bonding": 3, "is_polar": false, "nearest_neighbours_Å": {"Sc–Se": 2.74, "Sc–Sn": 2.88}, "neighbours": {"Sc1": "4 Se (2 at 2.74 and 2 at 2.87 Å) and 2 Sn at 2.88 Å [ScSe₄, with angles of 89, 90 and 180°]", "Sc2": "2 Se at 2.78 Å and 4 Sn (2 at 2.88 and 2 at 2.92 Å)", "Sn": "6 Sc (4 at 2.88 and 2 at 2.92 Å) [octahedron, angles 82 to 97°]", "Se": "6 Sc (2 at 2.74, 2 at 2.78 and 2 at 2.87 Å) [SeSc₆ octahedron]"}, "shortest_distances_of_other_pairs_Å": {"Sc–Sc": 3.85, "Sn–Sn": 3.85}, "lowest_mixture_of_other_formulas": [{"formula": "Sc5Se6", "space_group": "C2/m", "share_of_atoms": 0.393, "formation_energy_eV_per_atom": -1.941, "structure_is_from": "Alexandria"}, {"formula": "Sc5Sn3Se", "space_group": "P6_3/mcm", "share_of_atoms": 0.321, "formation_energy_eV_per_atom": -1.023, "structure_is_by_analogy": true}, {"formula": "ScSn", "space_group": "I4_1/amd", "share_of_atoms": 0.286, "formation_energy_eV_per_atom": -0.695, "structure_is_by_analogy": true}], "energy_above_that_mixture_meV_per_atom": 68}, "notes_on_the_results": {"notes": ["Through its 4 Se, Sc1 shares edges with 5 Sc, and corners with 10 Sc (Sc–Se–Sc 89 to 180°). Through its 2 Se, Sc2 shares an edge with 1 Sc, and corners with 8 Sc (Sc–Se–Sc 87 to 179°). That count leaves out Sn.", "The formation energy is relative to hcp Sc (ferromagnetic in r²SCAN, unlike the real metal; the moments lower that metal by about 40 meV per Sc atom), grey Sn and trigonal Se.", "No lower state came from starting with parallel spins.", "Its electrons could fill whole bands, but these overlap the next by at least 1.05 eV."]}, "run_times": {"relaxation_and_ground_state": ["The learned potential PET-MAD, first guess at the structure, which DFT may not use (8 atoms): 15 s on 4 vCPUs (AMD EPYC).", "r²SCAN single point, 5 runs (8 atoms): from 13 s (200 k-points, light settings) to 26 s (490 k-points) on 4 vCPUs (Intel Xeon), summing to 1.8 min.", "r²SCAN relaxation, 2 runs (8 atoms): 6 s (210 k-points, 4 steps) and 8 s (490 k-points, 6 steps) on 16 vCPUs (AMD EPYC).", "r²SCAN single point with band energies (8 atoms, 240 k-points, bands at 226 k-points): 8 s on 16 vCPUs (AMD EPYC).", "r²SCAN single point with density of states (8 atoms, 108 k-points, 864-point k-mesh for the density of states): 24 s on 4 vCPUs (Intel Xeon).", "r²SCAN+SOC single point with density of states (8 atoms, 108 k-points, 864-point k-mesh for the density of states): 24 s on 16 vCPUs (Intel Xeon).", "Together these used 22 vCPU-minutes."]}}